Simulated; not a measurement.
{"formula": "TiRhIrAl", "space_group": "F-43m", "property": "Bader charges", "method": {"name": "r²SCAN, with Bader's analysis of the density", "program": "our DFT code", "known_error": "In our tests on over 100 crystals, our DFT code's and VASP's mean charges of an element differed by 0.01 e in the median, and by about 0.3 e at most, in perchlorates, where our DFT code's match a calculation with all the electrons."}, "notes": ["A Bader charge is not an oxidation state: in a salt it's usually smaller, and in an alloy it also counts how the atoms share the space.", "Our own script averages the atoms' charges, and gives any maximum of the density on a bond between two like atoms of a non-metal or metalloid to those atoms.", "Electrons between the atoms, as in an electride, count as an atom's unless the density has a maximum there.", "The values leave out spin–orbit coupling.", "The remaining notes are on the crystal's structure and ground state.", "The magnetic orders were compared without spin–orbit coupling, which is strong on Rh, and can change which is lowest."], "caution": "The crystal's structure or ground state is in some doubt; see the notes after the results.", "structure": {"cell": {"a": 6.099}, "sites": [["Ti", "4a", 0, 0, 0], ["Rh", "4c", 0.25, 0.25, 0.25], ["Ir", "4d", 0.75, 0.75, 0.75], ["Al", "4b", 0.5, 0.5, 0.5]], "relaxed_in": "r²SCAN", "starting_structure": "a calculated one from the Alexandria database"}, "values": {"mean_charges_e": {"Ti": 1.57, "Rh": -1.3, "Ir": -2.29, "Al": 2.02}, "mean_basin_volumes_Å3": {"Ti": 8.7, "Rh": 19.0, "Ir": 23.7, "Al": 5.4}}, "ground_state": {"method": "r²SCAN", "program": "our DFT code", "energy_above_hull_meV_per_atom": 22, "magnetic_order": "ferromagnetic"}, "notes_on_the_results": {"notes": ["The remaining notes are on the crystal's structure and ground state.", "DFT often gives a metal weak moments that the real one lacks, so this one's may not be real."]}, "run_times": {"this_property": ["Our DFT code, r²SCAN single point with Bader charges (4 atoms, 16×16×16 k-mesh, spin-polarised): 61 s on 4 vCPUs (AMD EPYC)."]}}